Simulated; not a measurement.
{"material": "amorphous SiO₂/largely crystalline HfO₂ with an oxide layer of 75% Mg and 25% Pr", "family": "dipole layers between amorphous silica and largely crystalline hafnia", "design": {"dopant": "Mg", "codopant": "Pr", "share": 25}, "added_cations_1e14_per_cm2": {"Mg": 5.44, "Pr": 1.81}, "method": "Learned potentials made this structure. NEP89 quenched the two films, and PET-MAD relaxed them, and then, with every mass set to 25 u, melted the middle of the stack at 5000 K, held it at 3200 K for 4.5 ps, cooled it to 1400 K in 9 ps and then to 100 K, and relaxed it. r²SCAN in our DFT code at 500 eV (PAW, Γ point, dipole correction) then relaxed it for up to 12 steps, towards 0.12 eV/Å. Atoms tagged 0 stayed where the potentials put them, and those tagged 2 moved as one body. The undoped stacks' and crystalline oxides' values were calculated beforehand in our DFT code, with the same PAW files. A threshold shift is the vacuum step of a blank, which is the same stack with a layer of HfO₂, less this stack's. The learned potential is poor for open 4f shells, so it melted La in place of Pr, and only the DFT relaxation tells the two apart. There Pr is trivalent, with its 4f electrons held in the core, so their levels are left out of the gap.", "check_against_measurements": "This method missed its check: for six elements, differences between mean shifts were 0.32 V off, where 0.25 was allowed and predicting no change gives 0.44. That supports a large change's direction, and not its size. The other quantities are unchecked. No measured shift was compared for Pr.", "limits": "There is no silicon channel, gate metal or fixed charge, and the layer was put at the interface by hand. The potentials have no explicit long-range electrostatics. PET-MAD's energies favour large dipoles more than r²SCAN's do, so it probably exaggerates differences between layers. The slab's free faces can set its gap. The melt's height is fixed by an assumed volume for each oxide, which the added thickness mostly repeats.", "note": "This is one small glass. Its step scatters from glass to glass by 0.6 to 1.2 V, depending on the layer, so only the mean of many is a prediction. A state's shares are as our DFT code divides it among the atoms, and another division would give other shares.", "caution": "Some of these results are doubtful; see the notes after them.", "zero_of_the_shifts": "The blank only adds HfO₂ to HfO₂, which should shift nothing, yet its vacuum step lies 0.26 ± 0.05 V from that of the stack with no layer, for an unknown cause. So the zero of these shifts is unsure by about that much, and those from the blank were mostly more negative than the measured ones.", "threshold_shift_of_all_cells_V": {"mean": -0.412, "standard_error": 0.072, "cells": 128, "mean_from_the_stack_with_no_layer": -0.147}, "r2SCAN": {"vacuum_step_hafnia_less_silica_eV": -0.416, "slab_gap_eV": 4.103, "highest_filled_state_shares": {"Si": 0.0, "O": 0.94, "Hf": 0.05, "Pr": 0.0, "Mg": 0.0}, "lowest_empty_state_shares": {"Si": 0.09, "O": 0.54, "Hf": 0.03, "Pr": 0.29, "Mg": 0.06}, "threshold_shift_V": -1.2, "largest_force_left_eV_per_angstrom": 0.104, "dopants": {"Mg": {"effective_coordination_number": 4.1, "oxygen_bond_angstrom": 1.984, "share_of_its_oxygens_on_Si": 0.52, "share_of_its_oxygens_on_Hf": 0.72}, "Pr": {"effective_coordination_number": 5.61, "oxygen_bond_angstrom": 2.412, "share_of_its_oxygens_on_Si": 0.75, "share_of_its_oxygens_on_Hf": 0.5}}, "Si_O_Si_bridges": 40, "oxygens_on_one_Si": 16, "O_O_bonds": 0}, "structure_from_the_learned_potentials": {"cell_angstrom": [10.5, 10.5, 28.0], "elements": "Si O Si O O O O O O Si O O O O Si Si O Si O Si O O O O Si O Si Si O O Si O O Si Si Si O O O Si O Si O O O Si Si Si Si O O O O O O O O O O O Si Si O O Si O O Si O O O O Hf O O O O O O O O O O O Hf Hf Hf O Hf O O O O O Hf Hf O O Hf O Hf O O O Hf O O O O Hf Hf O O Hf O O O O Hf Hf O O Hf Hf O O Hf O O Hf O O O Hf Hf O O O Hf O Hf O Hf O O Pr O Mg Mg Pr Mg O O Mg O O O O Mg Mg O", "tags": "11101010110010101110000110000110000010011010110111100110111000100001110011112122211211121222111221212222121122212221211121121112211112211221222211111111111111111", "positions_angstrom": [[1.743, 2.847, 13.471], [0.555, 1.979, 12.798], [1.486, 5.518, 14.741], [9.895, 1.526, 5.998], [6.371, 1.608, 11.769], [2.95, 8.216, 5.276], [1.857, 4.735, 16.133], [3.954, 6.67, 8.701], [7.437, 3.077, 9.745], [10.007, 1.35, 11.763], [7.539, 0.433, 5.229], [5.524, 9.154, 5.201], [3.933, 7.881, 12.529], [8.316, 4.594, 7.641], [5.289, 8.001, 11.703], [4.426, 3.384, 8.524], [3.073, 2.704, 12.539], [7.239, 4.38, 8.816], [0.076, 1.005, 10.26], [0.412, 2.685, 6.541], [1.203, 8.597, 7.187], [1.874, 0.763, 8.165], [1.94, 2.366, 6.124], [7.358, 5.622, 9.869], [7.195, 5.698, 11.488], [10.326, 4.081, 5.976], [7.068, 9.426, 5.671], [8.041, 10.284, 8.271], [0.317, 2.795, 8.17], [5.064, 8.644, 10.137], [3.178, 3.405, 11.049], [9.375, 7.399, 7.221], [2.1, 6.208, 6.77], [9.219, 7.242, 5.604], [4.06, 9.236, 5.93], [2.875, 1.327, 6.975], [2.383, 10.158, 13.219], [3.12, 4.274, 8.195], [8.546, 5.795, 5.279], [7.345, 2.747, 11.327], [6.519, 8.924, 12.137], [1.636, 7.568, 5.997], [10.46, 8.142, 9.562], [5.764, 4.244, 8.17], [6.953, 4.181, 12.153], [6.288, 1.154, 15.708], [8.265, 1.59, 6.106], [3.978, 8.258, 8.946], [1.403, 7.589, 10.234], [4.453, 2.948, 10.092], [7.736, 10.044, 9.816], [0.289, 7.352, 5.071], [3.415, 0.221, 5.932], [8.36, 6.522, 12.152], [2.557, 8.606, 9.665], [9.588, 9.929, 7.935], [5.734, 6.404, 11.774], [1.928, 2.148, 14.896], [8.883, 2.509, 11.751], [7.849, 1.303, 7.685], [10.303, 8.498, 7.985], [2.657, 5.803, 8.245], [1.553, 6.182, 9.398], [7.112, 9.356, 7.303], [8.732, 4.411, 6.098], [4.313, 8.902, 7.482], [8.168, 8.371, 5.07], [1.07, 1.801, 9.219], [1.932, 2.741, 10.202], [0.598, 8.0, 18.05], [4.19, 2.051, 7.621], [7.878, 3.098, 5.605], [2.5, 7.052, 18.742], [7.707, 0.624, 19.239], [0.85, 5.811, 19.23], [7.807, 5.775, 19.238], [0.819, 4.23, 22.929], [4.345, 0.76, 19.347], [4.32, 4.23, 22.93], [0.82, 9.479, 22.93], [9.572, 1.821, 20.92], [7.968, 5.129, 15.128], [9.502, 5.571, 17.237], [7.82, 9.478, 22.929], [7.651, 9.586, 17.631], [4.196, 4.821, 16.536], [9.416, 7.062, 18.691], [4.321, 9.479, 22.93], [2.251, 8.231, 13.681], [6.071, 9.796, 21.11], [6.069, 1.823, 20.92], [9.571, 9.796, 21.109], [3.436, 6.489, 17.087], [4.921, 0.874, 14.925], [2.953, 0.354, 14.955], [2.569, 8.328, 22.5], [4.317, 7.039, 22.867], [1.077, 7.743, 11.794], [9.571, 3.079, 22.502], [6.057, 5.316, 17.303], [4.321, 5.664, 21.4], [7.822, 4.23, 22.93], [7.823, 7.037, 22.87], [4.322, 1.789, 22.877], [7.929, 4.322, 16.953], [2.57, 4.548, 21.111], [4.337, 6.148, 19.376], [4.232, 3.167, 18.086], [9.571, 4.543, 21.107], [6.071, 3.079, 22.503], [9.571, 8.328, 22.501], [7.914, 8.344, 19.202], [0.82, 7.037, 22.874], [4.322, 0.417, 21.404], [2.565, 7.074, 20.916], [0.901, 2.95, 18.662], [0.821, 1.788, 22.876], [3.058, 8.899, 15.391], [6.133, 6.886, 18.768], [1.15, 9.836, 17.567], [2.572, 1.826, 20.922], [4.823, 4.72, 14.652], [9.538, 1.843, 18.675], [2.57, 3.081, 22.504], [9.492, 2.866, 16.851], [1.131, 4.336, 13.655], [2.633, 1.963, 18.781], [6.072, 4.546, 21.112], [6.071, 7.072, 20.918], [5.986, 2.043, 18.875], [5.819, 8.596, 17.744], [0.913, 0.54, 19.24], [7.675, 3.066, 18.632], [7.822, 0.414, 21.402], [0.82, 5.666, 21.4], [8.612, 8.009, 16.826], [2.848, 8.949, 18.459], [7.82, 1.787, 22.872], [0.822, 0.416, 21.403], [2.774, 0.719, 17.19], [7.823, 5.663, 21.4], [9.574, 7.072, 20.918], [6.07, 8.329, 22.5], [2.572, 9.8, 21.113], [9.583, 0.194, 17.494], [8.987, 8.592, 11.534], [0.436, 6.769, 14.721], [4.088, 5.646, 12.93], [0.588, 4.505, 17.599], [9.75, 1.131, 15.102], [6.225, 10.442, 10.953], [9.445, 0.064, 12.562], [2.784, 6.28, 14.162], [4.355, 9.918, 17.776], [3.269, 4.949, 11.329], [5.937, 0.76, 17.3], [0.843, 10.218, 15.61], [7.57, 0.153, 15.552], [6.602, 4.108, 14.236], [9.172, 6.647, 15.524], [6.799, 2.718, 15.663]]}, "structure_after_r2SCAN": {"cell_angstrom": [10.5, 10.5, 28.0], "elements": "Si O Si O O O O O O Si O O O O Si Si O Si O Si O O O O Si O Si Si O O Si O O Si Si Si O O O Si O Si O O O Si Si Si Si O O O O O O O O O O O Si Si O O Si O O Si O O O O Hf O O O O O O O O O O O Hf Hf Hf O Hf O O O O O Hf Hf O O Hf O Hf O O O Hf O O O O Hf Hf O O Hf O O O O Hf Hf O O Hf Hf O O Hf O O Hf O O O Hf Hf O O O Hf O Hf O Hf O O Pr O Mg Mg Pr Mg O O Mg O O O O Mg Mg O", "tags": "11101010110010101110000110000110000010011010110111100110111000100001110011112122211211121222111221212222121122212221211121121112211112211221222211111111111111111", "positions_angstrom": [[1.859, 2.554, 13.373], [0.626, 1.729, 12.72], [1.656, 5.257, 14.582], [9.895, 1.526, 5.998], [6.517, 1.569, 11.779], [2.95, 8.216, 5.276], [2.07, 4.444, 15.957], [3.954, 6.67, 8.701], [7.454, 3.016, 9.649], [10.038, 1.254, 11.644], [7.539, 0.433, 5.229], [5.524, 9.154, 5.201], [3.934, 7.711, 12.402], [8.316, 4.594, 7.641], [5.303, 7.901, 11.65], [4.426, 3.384, 8.524], [3.173, 2.413, 12.424], [7.249, 4.371, 8.809], [0.102, 0.91, 10.163], [0.412, 2.685, 6.541], [1.203, 8.597, 7.187], [1.874, 0.763, 8.165], [1.94, 2.366, 6.124], [7.476, 5.588, 9.879], [7.284, 5.623, 11.504], [10.326, 4.081, 5.976], [7.068, 9.426, 5.671], [8.041, 10.284, 8.271], [0.317, 2.795, 8.17], [5.096, 8.608, 10.098], [3.227, 3.271, 11.023], [9.375, 7.399, 7.221], [2.1, 6.208, 6.77], [9.219, 7.242, 5.604], [4.06, 9.236, 5.93], [2.875, 1.327, 6.975], [2.556, 9.937, 12.985], [3.12, 4.274, 8.195], [8.546, 5.795, 5.279], [7.455, 2.69, 11.22], [6.551, 8.815, 12.087], [1.636, 7.568, 5.997], [10.457, 8.122, 9.555], [5.764, 4.244, 8.17], [7.023, 4.086, 12.029], [6.561, 0.575, 15.208], [8.265, 1.59, 6.106], [3.979, 8.256, 8.944], [1.405, 7.573, 10.231], [4.494, 2.854, 10.054], [7.739, 10.022, 9.813], [0.289, 7.352, 5.071], [3.415, 0.221, 5.932], [8.417, 6.426, 12.259], [2.554, 8.594, 9.665], [9.588, 9.929, 7.935], [5.816, 6.319, 11.705], [2.08, 1.774, 14.753], [9.008, 2.482, 11.6], [7.849, 1.303, 7.685], [10.303, 8.498, 7.985], [2.657, 5.803, 8.245], [1.557, 6.167, 9.401], [7.112, 9.356, 7.303], [8.732, 4.411, 6.098], [4.313, 8.902, 7.482], [8.168, 8.371, 5.07], [1.076, 1.784, 9.191], [1.943, 2.694, 10.18], [0.779, 7.34, 17.564], [4.19, 2.051, 7.621], [7.878, 3.098, 5.605], [2.649, 6.414, 18.243], [7.864, -0.098, 18.691], [1.003, 5.144, 18.735], [7.985, 5.071, 18.673], [0.982, 3.502, 22.402], [4.503, 0.059, 18.803], [4.484, 3.502, 22.402], [0.983, 8.751, 22.403], [9.735, 1.093, 20.393], [8.043, 4.489, 14.744], [9.705, 4.946, 16.718], [7.984, 8.75, 22.402], [7.79, 8.896, 17.138], [4.342, 4.326, 16.266], [9.593, 6.398, 18.169], [4.485, 8.75, 22.402], [2.176, 8.061, 13.673], [6.234, 9.068, 20.583], [6.232, 1.095, 20.393], [9.735, 9.067, 20.582], [3.846, 6.138, 16.652], [5.29, 0.517, 14.23], [3.365, 0.144, 14.563], [2.733, 7.6, 21.973], [4.48, 6.31, 22.34], [1.035, 7.69, 11.781], [9.735, 2.351, 21.975], [6.246, 4.684, 16.855], [4.484, 4.935, 20.872], [7.986, 3.501, 22.403], [7.986, 6.309, 22.343], [4.485, 1.061, 22.349], [8.112, 3.718, 16.588], [2.733, 3.82, 20.584], [4.477, 5.34, 18.839], [4.398, 2.498, 17.62], [9.735, 3.815, 20.58], [6.234, 2.35, 21.976], [9.735, 7.6, 21.974], [8.07, 7.656, 18.702], [0.984, 6.309, 22.347], [4.485, -0.312, 20.877], [2.728, 6.346, 20.389], [1.069, 2.284, 18.281], [0.985, 1.06, 22.348], [3.502, 8.736, 15.153], [6.279, 6.219, 18.264], [1.321, 9.162, 17.05], [2.736, 1.098, 20.394], [4.837, 4.239, 14.366], [9.729, 1.164, 18.211], [2.734, 2.352, 21.977], [9.735, 2.269, 16.442], [1.314, 4.054, 13.524], [2.808, 1.306, 18.315], [6.235, 3.818, 20.584], [6.235, 6.344, 20.391], [6.132, 1.298, 18.336], [6.003, 7.921, 17.229], [1.063, -0.164, 18.741], [7.836, 2.345, 18.166], [7.985, -0.315, 20.875], [0.983, 4.937, 20.873], [8.757, 7.363, 16.327], [2.98, 8.324, 18.013], [7.984, 1.059, 22.345], [0.985, -0.312, 20.876], [2.806, 0.16, 16.673], [7.986, 4.935, 20.873], [9.737, 6.343, 20.391], [6.234, 7.6, 21.972], [2.735, 9.072, 20.585], [9.818, -0.44, 16.965], [8.932, 8.494, 11.445], [0.533, 6.408, 14.514], [4.214, 5.54, 12.843], [0.705, 3.807, 17.19], [9.988, 0.528, 14.769], [6.225, 10.394, 10.997], [9.414, -0.026, 12.407], [2.894, 6.139, 14.057], [4.441, 9.077, 17.011], [3.31, 4.8, 11.329], [6.032, 0.046, 16.698], [0.924, 9.229, 15.001], [7.818, -0.434, 15.041], [6.583, 3.514, 13.968], [9.192, 6.04, 14.95], [7.03, 2.13, 15.342]]}, "notes_on_the_results": {"known_limit": "Where our DFT code holds a lanthanide's 4f shell in the core, it uses pslibrary's PAW files with an added f projector. That projector was set by agreement with VASP, so a repeat in VASP isn't wholly independent. "}, "run_times": ["melt and quench of 2 cells with the learned potential PET-MAD, 64 runs (161 atoms): 2,188 to 4,863 s each on 4 vCPUs (AMD EPYC, Intel Xeon).", "r²SCAN relaxation in our DFT code, 128 runs (161 atoms): 121 to 919 s each on 16 vCPUs (AMD EPYC, Intel Xeon).", "HSE06 single point in our DFT code, 4 runs (161 atoms): 596 to 662 s each on 16 vCPUs (AMD EPYC)."]}